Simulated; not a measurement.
{"film": "amorphous In–Ga–Zn oxide (In:Ga:Zn = 1:1:2)", "defect": "an oxygen vacancy", "method": "Plane-wave PAW DFT in VASP 6.6.1, with the potentials In_d, Ga_d_GW, Zn, O and H, at 450 eV, in a periodic amorphous cell of about 72 metal atoms, made self-consistent at the one k-point (¼, ¼, ¼). Each run begins with a rough one in PBEsol, which in a charged cell gives a BRMIX warning, as it starts from neutral atoms. Every run is a single point at a structure that r²SCAN relaxed in our DFT code, in a cell that a learned potential had quenched. A defect's structure is a minimum from a search about one site. It needn't be the lowest there, nor its charge the stable one. The cell has one defect for about 100 O, and a uniform background cancels any charge. Its O are matched to the perfect film's by the least movement, which also names any vacant site, and a distance from the defect is from the nearest of that site and its H. r²SCAN and LAK are meta-GGAs, and HSE06 is a screened hybrid. A hyperfine coupling, as ESR or ENDOR sees it, is between the cell's one unpaired electron and a nucleus, with the atoms at rest, scalar relativity and no spin–orbit coupling. It has an isotropic (Fermi contact) part and a dipolar one, and its principal values include both. The core's polarisation is included for O, and left out for the metals. The nuclear g-factors are 5.586 for ¹H, −0.758 for ¹⁷O, 1.231 for ¹¹⁵In, 1.344 for ⁶⁹Ga and 0.350 for ⁶⁷Zn, from PySCF's table. An atom's spin is that within its own sphere, so the atoms' spins add up to less than one, and H's small sphere holds only about 37% of a neutral H atom's. The spread is the share of the atoms over which the spin lies, by the participation ratio of their spins' sizes. The pattern's standard deviation is that in field of all the ESR lines together, resolved splittings included, from the couplings of all the cell's In, Ga and H, taken as those isotopes, over all directions, at a g of 2 and in a much greater field. It isn't one line's width, and where one nucleus gives most of it, ESR may see separate lines. In, Ga and Zn count as bonded to O within 2.65, 2.35 and 2.5 Å, and to H within 2.45, 2.2 and 2.25, and H to O within 1.3.", "film's_making": "The film is modelled by 8 cubic, periodic and stoichiometric cells of 162 atoms, with no surface and no hydrogen of their own. A learned potential cooled each from a melt, at 30 K/ps from 1,900 to 700 K, at no pressure. Most compositions were cooled more slowly, but those like this one then tend to crystallise. r²SCAN relaxed the cells to zero pressure, though a cube keeps a shear stress of about 1 GPa, and aged them: it put a vacancy (neutral, and +2) or a proton at each O, or a hydride beside each metal atom, relaxed, undid that and relaxed again, and kept any form that was over 0.04 eV lower with no O–O or metal–metal bond. A wider search can still find lower ones. A sputtered or ALD film isn't made so, and its structure may differ.", "known_errors": "Such a form is almost never the stable one, and many sites have none. Of about 2,100, 99% lay over the mean of the two neighbouring charges in HSE06, and a neutral H atom by 1.7 to 3.2 eV. In eight small radicals in r²SCAN, each element's largest principal values were on average within 3% of those of PySCF with all electrons. In another, whose spin lies in a p orbital of O, r²SCAN's isotropic part there was 50% too large, and HSE06's 4%. At a Zn with spin in its d shell, the core's term that is left out can exceed the isotropic coupling. In six defects' cells in r²SCAN, four k-points moved the largest isotropic coupling by at most 3%, though in three the gap closed, so a larger cell, which wasn't tried, might not hold the electron so. LAK's and HSE06's values are at r²SCAN's structure, and would differ at their own. No second code has repeated a film.", "lab_check": "Against the largest principal values at ten nuclei, of interstitial Zn in ZnSe, H in CaF₂, muonium in MgO and the radicals ZnH, GaO and InO, HSE06's median miss was 5%, with eight within 30%, which passes our bars of 15% and three quarters. r²SCAN's was 5%, and LAK's 6%. But the only Ga and In among them, in GaO and InO, were 46 and 68% too small in HSE06, 30 and 44% in r²SCAN, and 10 and 12% in LAK. We found no measured coupling of a vacancy, or in a film.", "series": "Hyperfine couplings: oxygen vacancies in amorphous In–Ga–Zn oxide (In:Ga:Zn = 1:1:2)", "cell": {"name": "cell 7, site 139", "atoms_with_no_defect": "In18 Ga18 Zn36 O90", "side_Å": 12.91, "film's_density_g/cm³": 5.67}, "charge": "+1", "metals_about_the_vacant_site_in_the_perfect_film": "GaZn3", "atoms_within_4_Å_of_the_defect_or_described_below,_by_their_numbers_in_this_cell,_xyz_in_Å": "the vacant site: 0.00 0.00 0.00; Ga 34: -0.44 -1.24 0.90; Zn 65: -1.58 0.42 -1.16; Zn 54: 1.84 -0.01 -0.91; Zn 69: -0.21 1.66 1.60; O 78: -1.21 2.04 -0.09; O 98: 0.91 -1.48 2.09; O 95: -2.17 -1.00 1.54; O 110: -0.34 -2.87 -0.01; O 113: 1.60 1.70 -1.87; O 126: 1.18 2.72 0.94; O 94: 1.82 -1.64 -1.94; O 114: -2.70 -1.12 -1.22; O 144: 3.16 0.08 0.45; Zn 40: 0.46 3.13 -0.82; O 119: -0.68 0.71 3.17; O 117: -1.44 1.14 -2.89; Zn 64: 0.34 -2.98 -1.82; Zn 56: 0.40 1.29 -3.46; Ga 20: -3.26 -1.92 0.37; Ga 26: -2.97 2.66 0.18; Zn 60: 0.49 -0.87 3.87; In 5: -1.40 -4.69 0.70", "electrons": "one more than O²⁻, OH⁻, H⁻ and H₂ need", "spin's_spread": {"r²SCAN": 0.06, "LAK": 0.057, "HSE06": 0.051}, "atom_with_the_most_spin_in_its_sphere": {"r²SCAN": "Ga 34", "LAK": "Ga 34", "HSE06": "Ga 34"}, "nuclei,_which_are_any_H_and_the_atoms_with_the_most_spin_or_contact_density": [{"nucleus": "⁶⁹Ga of atom 34", "neighbours": "O at 1.82, 1.86 and 1.86 Å; nearest metal Zn at 2.88 Å", "from_the_defect_Å": 1.59, "in_the_perfect_film": "O at 1.82, 1.83, 1.85 and 1.86 Å; nearest metal In at 2.91 Å", "moved_from_there_Å": 0.24, "spin_in_s,_p_and_d": {"r²SCAN": "0.062 0.090 0.011", "LAK": "0.065 0.091 0.010", "HSE06": "0.066 0.095 0.013"}, "isotropic_coupling_MHz": {"r²SCAN": 1183, "LAK": 1229, "HSE06": 1223}, "principal_values_MHz": {"r²SCAN": [1121, 1124, 1305], "LAK": [1162, 1165, 1361], "HSE06": [1157, 1160, 1353]}}, {"nucleus": "¹⁷O of atom 98", "neighbours_(and_how_many_O_each_metal_has)": "Ga at 1.82 Å (3 O), Zn at 1.92 Å (4 O), In at 2.14 Å (6 O)", "from_the_defect_Å": 2.72, "in_the_perfect_film": "Ga at 1.82 Å (4 O), Zn at 1.90 Å (4 O), In at 2.10 Å (6 O)", "moved_from_there_Å": 0.2, "spin_in_s,_p_and_d": {"r²SCAN": "0.005 0.059 0.000", "LAK": "0.005 0.061 0.000", "HSE06": "0.005 0.057 0.000"}, "isotropic_coupling_MHz": {"r²SCAN": -39.4, "LAK": -41.6, "HSE06": -38.4}, "principal_values_MHz": {"r²SCAN": [-27.1, -27.6, -63.5], "LAK": [-29.8, -30.3, -64.8], "HSE06": [-26.4, -26.6, -62.2]}}, {"nucleus": "¹⁷O of atom 95", "neighbours_(and_how_many_O_each_metal_has)": "Ga at 1.85 Å (4 O), Ga at 1.86 Å (3 O), In at 2.13 Å (6 O)", "from_the_defect_Å": 2.84, "in_the_perfect_film": "Ga at 1.84 Å (4 O), Ga at 1.85 Å (4 O), In at 2.11 Å (6 O)", "moved_from_there_Å": 0.16, "spin_in_s,_p_and_d": {"r²SCAN": "0.004 0.047 0.000", "LAK": "0.004 0.047 0.000", "HSE06": "0.004 0.047 0.000"}, "isotropic_coupling_MHz": {"r²SCAN": -35.2, "LAK": -36.9, "HSE06": -35.2}, "principal_values_MHz": {"r²SCAN": [-25.3, -25.5, -54.6], "LAK": [-27.6, -27.7, -55.4], "HSE06": [-25.3, -25.5, -54.9]}}, {"nucleus": "⁶⁷Zn of atom 65", "neighbours": "O at 1.88, 1.91 and 1.97 Å; nearest metal Ga at 2.88 Å", "from_the_defect_Å": 2.0, "in_the_perfect_film": "O at 1.90, 1.96, 1.97 and 2.07 Å; nearest metal Ga at 2.97 Å", "moved_from_there_Å": 0.12, "spin_in_s,_p_and_d": {"r²SCAN": "0.005 0.017 0.019", "LAK": "0.003 0.017 0.019", "HSE06": "0.006 0.018 0.016"}, "isotropic_coupling_MHz": {"r²SCAN": 20.1, "LAK": 12.8, "HSE06": 24.4}, "principal_values_MHz": {"r²SCAN": [12.5, 17.9, 30.0], "LAK": [4.9, 10.1, 23.4], "HSE06": [17.2, 21.8, 34.2]}}, {"nucleus": "⁶⁷Zn of atom 54", "neighbours": "O at 1.90, 1.93 and 1.98 Å; nearest metal Ga at 3.08 Å", "from_the_defect_Å": 2.06, "in_the_perfect_film": "O at 1.93, 1.95, 2.00 and 2.04 Å; nearest metal Ga at 3.14 Å", "moved_from_there_Å": 0.11, "spin_in_s,_p_and_d": {"r²SCAN": "0.007 0.016 0.010", "LAK": "0.004 0.015 0.012", "HSE06": "0.008 0.017 0.008"}, "isotropic_coupling_MHz": {"r²SCAN": 28.7, "LAK": 18.1, "HSE06": 31.3}, "principal_values_MHz": {"r²SCAN": [24.0, 25.0, 37.2], "LAK": [13.0, 14.0, 27.3], "HSE06": [26.6, 27.5, 39.7]}}, {"nucleus": "¹¹⁵In of atom 5", "neighbours": "O at 2.10, 2.12, 2.14, 2.20, 2.23 and 2.27 Å; nearest metal In at 3.07 Å", "from_the_defect_Å": 4.95, "in_the_perfect_film": "O at 2.11, 2.12, 2.14, 2.18, 2.19 and 2.30 Å; nearest metal In at 3.08 Å", "moved_from_there_Å": 0.04, "spin_in_s,_p_and_d": {"r²SCAN": "0.002 0.001 0.001", "LAK": "0.002 0.001 0.001", "HSE06": "0.002 0.001 0.001"}, "isotropic_coupling_MHz": {"r²SCAN": 56.6, "LAK": 48.5, "HSE06": 51.7}, "principal_values_MHz": {"r²SCAN": [54.5, 54.5, 60.7], "LAK": [46.3, 46.3, 52.9], "HSE06": [49.6, 49.7, 55.9]}}], "ESR_pattern's_standard_deviation_mT": {"whole": {"r²SCAN": 48.2, "LAK": 49.7, "HSE06": 49.6}, "without_the_nucleus_that_adds_most": {"r²SCAN": 8.7, "LAK": 7.1, "HSE06": 7.9}}, "run_times": ["r²SCAN single point with spin, and hyperfine couplings, in VASP (161 atoms): 1,987 s on 16 vCPUs (AMD EPYC).", "LAK single point with spin, and hyperfine couplings, in VASP (161 atoms): 1,233 s on 16 vCPUs (Intel Xeon).", "HSE06 single point with spin, and hyperfine couplings, in VASP (161 atoms): 3,386 s on 32 vCPUs (AMD EPYC)."]}